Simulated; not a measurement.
{"formula": "Na2AgCeCl8", "space_group": "P-1", "property": "altermagnetism and spin splitting", "method": {"name": "r²SCAN+rVV10", "program": "dft", "known_error": "Its classing of a given order agreed with a second analysis for all 137 antiferromagnets in our tests, so it is as sure as the calculated order and structure."}, "notes": ["These values belong to the calculated collinear order, which may well not be the real one, and another order would have others.", "In the calculated order, spins are opposed in all of the Ag–Ag pairs at 6.16 Å and in none at 6.36 Å. The real crystal's pattern can be another.", "The remaining notes are on the crystal's structure and ground state.", "Without a U, the gap in r²SCAN+rVV10 of a compound with moments on an open d shell can be several times too narrow.", "r²SCAN+rVV10 can choose the wrong magnetic order, or give one to a crystal that really has none."], "structure": {"cell": {"a": 6.163, "b": 6.36, "c": 8.075, "alpha": 86.91, "beta": 86.43, "gamma": 85.83}, "sites": [["Na", "2i", 0.4889, 0.4851, 0.7643], ["Ag", "1a", 0, 0, 0], ["Ce", "1b", 0, 0, 0.5], ["Cl", "2i", 0.2195, 0.1407, 0.7481], ["Cl", "2i", 0.2592, 0.1609, 0.2697], ["Cl", "2i", 0.2355, 0.6792, 0.0058], ["Cl", "2i", 0.2507, 0.6521, 0.5046]], "relaxed_in": "r²SCAN+rVV10", "starting_structure": "a calculated one from the Alexandria database"}, "values": {"is_altermagnet": false, "largest_spin_moment_within_a_sphere_μB": 0.38}, "ground_state": {"method": "r²SCAN+rVV10", "program": "dft", "energy_above_hull_meV_per_atom": 42, "magnetic_order": "antiferromagnetic"}, "notes_on_the_results": {"notes": ["It isn't an altermagnet, since a translation takes one spin's atoms to the other's, which makes the two spins' bands the same at every k-point. None of the orders that were searched is one."]}}